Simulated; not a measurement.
{"formula": "MgZrNi2Bi2", "space_group": "I-42d", "property": "refractive index and optical absorption", "method": {"name": "r²SCAN with spin–orbit coupling, by independent particles, with the shift that would give HSE06's gap without the coupling, and without excitons, local fields or phonons", "program": "dft", "known_error": "In our tests it missed 15 measured gaps of compounds of Tl, Pb or Bi by 0.4 eV on average, mostly too low, and eight refractive indices were 4% too high."}, "notes": ["Each transition is smeared by 0.1 eV, which limits how well an onset is placed.", "The onsets share the error of HSE06's gap. In our tests on eight compounds of Cr, Fe, Co or Ni without moments, HSE06's gap was always wider than the measured one, by 0.5 to 2.3 eV, about as much as it lay above plain r²SCAN's.", "The remaining notes are on the crystal's structure and ground state.", "Without spin–orbit coupling, the gap in r²SCAN of a compound of Pb, Bi or Po can be far wider than the real one, as it is in PbTe and Bi₂Te₃."], "values": {"refractive_index_at_long_wavelengths": 4.94, "electronic_permittivity": 24.5, "refractive_index_at_589_nm": 4.44, "refractive_index_at_589_nm_by_polarisation": {"across c": 4.53, "along c": 4.29}, "birefringence_at_long_wavelengths": 0.029, "birefringence_at_589_nm": 0.24, "abbe_number": null, "onset_of_direct_absorption_at_1_per_μm_eV": 0.59, "onset_above_band_gap_eV": 0.28, "onset_of_direct_absorption_at_10_per_μm_eV": 0.9, "direct_absorption_at_589_nm_per_μm": 47, "efficiency_of_an_ideal_solar_cell_0.5_μm_thick_by_direct_absorption_percent": 5.2}, "structure": {"cell": {"a": 6.218, "c": 12.434}, "sites": [["Mg", "4a", 0, 0, 0], ["Zr", "4b", 0, 0, 0.5], ["Ni", "8d", 0.2651, 0.25, 0.125], ["Bi", "8c", 0, 0, 0.2447]], "relaxed_in": "r²SCAN", "starting_structure": "a calculated one from the Open Quantum Materials Database"}, "ground_state": {"method": "r²SCAN", "program": "dft", "energy_above_hull_meV_per_atom": 0, "magnetic_order": "none"}, "notes_on_the_results": {"notes": ["Every transition is moved up by 0.03 eV, which without the coupling would make the least direct gap 0.34 eV, as in HSE06. The coupling leaves r²SCAN's least direct gap as it is. It leaves r²SCAN's band gap as it is, so the band gap is taken as the 0.31 eV in HSE06.", "The polarisations' onsets lie close together: their spread, from where one reaches 1 per μm to where all do, is 0.04 eV.", "Up to 7 eV, the mean ε₂, smoothed, has peaks of 19 at 2.4 eV and 19 at 3.3 eV.", "Light of 589 nm lies above the direct gap, so the index there is the real part of a complex one, which we haven't tested and which can change fast with the wavelength. The mean index doesn't rise from 656 nm to 486, where it is 4.56 and 3.98, so it has no Abbe number.", "Sunlight (AM1.5G) offers 68.8 mA/cm² above the band gap of 0.32 eV, of which a film 500 nm thick on a mirror, with no reflection at its front, absorbs 63.7. With only the radiative loss of a perfect absorber with that gap, a film's efficiency would be 5.2%.", "Without the coupling, by the same functional and shift, absorption would reach 1 per μm at 0.59 eV, which is 0.28 eV above its band gap of 0.31 eV; at 589 nm the absorption would be 48 per μm and the index 4.48; a film's efficiency would be 5.2%."]}, "run_times": {"this_property": ["r²SCAN single point (12 atoms, 36 k-points): 10 s on 4 vCPUs (AMD EPYC).", "HSE06 single point with band energies, 3 runs (12 atoms, 75 k-points): from 53 s (bands at 2 k-points) to 90 s (bands at 3 k-points) on 16 vCPUs (AMD EPYC), summing to 3.6 min.", "r²SCAN+SOC single point with band energies (12 atoms, 75 k-points, with a search for the band edges over many further k-points): 38 s on 16 vCPUs (AMD EPYC).", "r²SCAN+SOC ground state and band symmetries (12 atoms, 4×4×4 k-mesh): 66 s on 16 vCPUs (AMD EPYC).", "r²SCAN+SOC single point with independent-particle optics (12 atoms, 6×6×6 k-mesh, 18×18×18 k-mesh for the optics, 154 empty bands): 50 min on 32 vCPUs (AMD EPYC).", "r²SCAN single point with independent-particle optics (12 atoms, 6×6×6 k-mesh, 18×18×18 k-mesh for the optics, 77 empty bands): 7.4 min on 16 vCPUs (AMD EPYC).", "r²SCAN single point with independent-particle optics (12 atoms, 147 k-points, 77 empty bands): 12 min on 4 vCPUs (AMD EPYC).", "Together these used 31 vCPU-hours."]}}